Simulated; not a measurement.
{"formula": "CeAuSn", "space_group": "P6_3mc", "property": "pair of antisites", "of": {"defect": "Au and Sn on each other's sites", "charge": 0}, "method": {"name": "r²SCAN supercell, relaxed in a fixed cell", "program": "dft", "known_error": "It wasn't checked against measurement; in our tests larger cells changed it by up to 0.52 eV, and may change it by more where the two atoms aren't neighbours or leave their sites."}, "notes": ["Two nearby atoms of unlike elements, from among Au, Ce and Sn, were exchanged in an antiferromagnetic supercell of 72 atoms that repeats every 11.3 Å, and all atoms were relaxed in the fixed cell.", "This functional tends to spread holes that may really be localised, with a distortion and a deep level, and no starting structure was made to localise a single one.", "Only the neutral defect was calculated, though in a crystal with a gap a charged one may cost less.", "The values leave out spin–orbit coupling.", "The remaining notes are on the crystal's structure and ground state.", "r²SCAN leaves the 4f electron of trivalent Ce at the Fermi level, which can make an insulator a metal. A partly filled 4f shell has several states in r²SCAN, and a calculation can end in one that is up to 0.1 eV per atom above the lowest.", "The ground state's two gaps alone don't show whether spin–orbit coupling has inverted the bands.", "In our tests on intermetallic compounds and pnictides of trivalent Ce, HSE06 closed so narrow a gap in about half, and widened it in most others. So the gap in r²SCAN can be too wide as well as too narrow, and the crystal may be a metal.", "r²SCAN can choose the wrong magnetic order, or give one to a crystal that really has none."], "caution": "The crystal's structure or ground state is in some doubt; see the notes after the results.", "structure": {"cell": {"a": 4.76, "c": 7.773}, "sites": [["Ce", "2a", 0, 0, 0], ["Au", "2b", "1/3", "2/3", 0.1907], ["Sn", "2b", "1/3", "2/3", 0.7768]], "relaxed_in": "r²SCAN", "starting_structure": "a measured one from the Crystallography Open Database"}, "values": {"energy_to_exchange_two_nearby_atoms_eV": 1.39}, "ground_state": {"method": "r²SCAN", "program": "dft", "energy_above_hull_meV_per_atom": 0, "magnetic_order": "antiferromagnetic", "kind_of_order_is_decided_in_this_method": false}, "notes_on_the_results": {"notes": ["The cheapest pair is Au–Sn (2.83 Å), whose exchange takes 1.39 eV.", "The mean distance to the atoms that were nearest to each site goes from 2.98 to 3.10 Å with Sn on Au's site (3 Ce, 2 Sn and 1 Au, which end at 2.76 to 3.41 Å) and from 2.83 to 2.78 Å with Au on Sn's site (1 Sn and 2 Au). Those atoms are each site's nearest before the swap, and needn't be so afterwards.", "It has a net moment of 0.14 μB. The crystal's gap in r²SCAN is 0.11 eV, and the swap leaves 2.0 holes in the valence band or near it. Electrons or holes crowd the band of so small a cell, and an estimate of that, 0.05 eV, has been taken off the energy.", "A learned potential (PET-OMat) gave DFT its first guesses, and found no other low minimum by pushing the atoms around this pair, leaving aside any in which it goes back. Also relaxed: Au–Sn (3.22 Å), 0.14 eV higher. Further pairs were relaxed only with that potential, which puts Au–Ce (3.12 Å), Ce–Sn (3.25 Å) and Ce–Sn (3.49 Å) higher, though it can misrank them.", "The remaining notes are on the crystal's structure and ground state.", "The magnetic order is undecided, since the states that were compared may fill their orbitals differently."]}, "run_times": {"this_property": ["The learned potential PET-OMat, relaxations of a supercell with an antisite pair (72 atoms, 5 defect positions): 68 s on 16 vCPUs (AMD EPYC).", "r²SCAN relaxation in a fixed cell, 3 runs (72 atoms, 8 k-points, spin-polarised): from 4.3 min (6 steps) to 8.8 min (8 steps) on 16 vCPUs (Intel Xeon), summing to 22 min.", "r²SCAN single point, 5 runs (spin-polarised): from 35 s (12 atoms, 192 k-points) to 18 min (72 atoms, 32 k-points) on 16 vCPUs, summing to 28 min.", "r²SCAN single point (12 atoms, 48 k-points, spin-polarised): 31 s on 4 vCPUs (Intel Xeon).", "Together these used 14 vCPU-hours.", "Its runs, timed or not, include those on the perfect crystal."]}}